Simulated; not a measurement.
{"formula": "Ba2(CN2)F2", "space_group": "P-3m1", "property": "Bader charges", "method": {"name": "r²SCAN, with Bader's analysis of the density", "program": "our DFT code", "known_error": "In our tests on over 100 crystals, our DFT code's and VASP's mean charges of an element differed by 0.01 e in the median, and by about 0.3 e at most, in perchlorates, where our DFT code's match a calculation with all the electrons."}, "notes": ["A Bader charge is not an oxidation state: in a salt it's usually smaller, and in an alloy it also counts how the atoms share the space.", "Our own script averages the atoms' charges, and gives any maximum of the density on a bond between two like atoms of a non-metal or metalloid to those atoms.", "The remaining notes are on the crystal's structure and ground state.", "The gap in r²SCAN is typically 20 to 30% too narrow, by our tests."], "values": {"mean_charges_e": {"Ba": 1.66, "C": 1.66, "N": -1.63, "F": -0.86}, "mean_basin_volumes_Å3": {"Ba": 25.8, "C": 8.8, "N": 21.5, "F": 16.5}}, "structure": {"cell": {"a": 4.349, "c": 8.614}, "sites": [["Ba", "2d", "1/3", "2/3", 0.2908], ["C", "1a", 0, 0, 0], ["N", "2c", 0, 0, 0.143], ["F", "2d", "1/3", "2/3", 0.5984]], "relaxed_in": "r²SCAN", "starting_structure": "a calculated one, made by putting other elements into a structure from the Materials Project or the Crystallography Open Database and relaxing it with the learned potential PET-OMat"}, "ground_state": {"method": "r²SCAN", "program": "our DFT code", "energy_above_hull_meV_per_atom": 6, "magnetic_order": "none"}, "notes_on_the_results": {"notes": ["The basins leave out 3% of the cell, where the density is under 0.001 electrons per bohr³."]}, "run_times": {"this_property": ["Our DFT code, r²SCAN single point with Bader charges (7 atoms, 375 k-points): 7 s on 4 vCPUs (AMD EPYC)."]}}